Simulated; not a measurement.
{"formula": "TiCoPdCu", "space_group": "P4mm", "property": "magnetic moments under pressure", "method": {"name": "r²SCAN, from cells of slightly less and more volume with the shape and atoms relaxed, at 0 K", "program": "dft", "known_error": "In our tests of r²SCAN on three strongly magnetic metals, the net moment's fall with pressure was within 12% of the measured one in two of them, but three times too small in YFe₂, and in 29 crystals whose d ln m/d ln V was 1 or more, another meta-GGA found no magnetic order in half, and typically differed by a factor of two in the rest."}, "notes": ["The remaining notes are on the crystal's structure and ground state.", "r²SCAN puts the magnetic metals Cr, Fe and Co too low in energy beside many of their compounds, so one that has been made can seem unstable, most of all where that element is among its competing phases.", "r²SCAN can give a metal moments that are too large, or that the real one lacks, and can choose the wrong order."], "values": {"log_moment_slope_with_log_volume": 2.01, "hydrostatic_bulk_modulus_GPa": 166}, "structure": {"cell": {"a": 3.09, "c": 5.547}, "sites": [["Ti", "1a", 0, 0, 0], ["Co", "1b", 0.5, 0.5, 0.2389], ["Pd", "1b", 0.5, 0.5, 0.7257], ["Cu", "1a", 0, 0, 0.4656]], "relaxed_in": "r²SCAN", "starting_structure": "a calculated one from the Alexandria database"}, "ground_state": {"method": "r²SCAN", "program": "dft", "energy_above_hull_meV_per_atom": 61, "magnetic_order": "antiferromagnetic"}, "notes_on_the_results": {"notes": ["With 2% less and more volume (steps of 0.02 in ln V), and the shape and atoms relaxed, in the same magnetic order, the pressure changes by +3.47 and −3.15 GPa, which is a bulk modulus of 166 GPa. Each 1% of volume changes a by 0.35% and c by 0.30%.", "The integral of the spin density's size, which is 0.49 μB per atom, changes by −4.05% when squeezed and by +3.98% when stretched, so d ln m/d ln V is 2.01."]}, "run_times": {"this_property": ["r²SCAN relaxation in a fixed cell, 5 runs (8 atoms, 768 k-points, spin-polarised): from 11 s (2 steps) to 46 s (4 steps) on 16 vCPUs, summing to 1.7 min."]}}